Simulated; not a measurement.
{"formula": "KBa2PaS5", "space_group": "Immm", "property": "orbital make-up of the electronic states", "method": {"name": "r²SCAN+rVV10, with Löwdin's projections of the states", "program": "our DFT code", "known_error": "In our tests on 61 crystals, our DFT code and VASP agreed within 0.05 eV on a centre and 1 point on a share nine times in ten, but another choice of orbitals often changes a share by 10 to 60% of itself, and typically moves a centre by 0.1 eV, or by 0.3 for an early metal's d and 0.7 for a metal's p."}, "notes": ["Our DFT code projects the states on free atoms' orbitals, made orthogonal by Löwdin's method, and our own script averages over energy, so counts and shares are approximate.", "A shell's centre is the mean energy of the middle 80% of its filled states, over all its element's atoms, and its marks are the means around their 10% and 90% points. Its count includes its share of the bonds, so a formally empty shell has one too.", "Energies are from the valence-band top, and states are counted down to −12 eV, or −17 for K 3p, Ba 5p, Pa 6d and S 3p. A shell may have gaps between its marks, so its centre is a mean and needn't be a level. Weight in a distant band can pull a mark far out, and the centre too.", "In reality the 5f states of Pa are much changed by spin–orbit coupling and by correlation, which are left out, so their figures are only a rough guide.", "The shares of the highest filled and the lowest empty state are means over any states that are degenerate with them. Those within 0.3 eV can differ, since a flatter band nearby can outweigh that state.", "The rest of the states lies in shells that aren't named, such as most elements' outer s, or in no orbital, as between the atoms. Most metals' empty p shells aren't projected on, so their neighbours' counts and shares take in part of that weight.", "The empty d shell of Ba is projected on for the shares, and not for the counts.", "The d shells of Ba and Pa are wide enough to take in part of the neighbours' states, so their weight in the filled states can be too high.", "These states are calculated without spin–orbit coupling, which would split Ba 5p.", "The remaining notes are on the crystal's structure and ground state.", "Few compounds of Pa have been made, so a missing competing phase is likelier than usual.", "The gap in r²SCAN+rVV10 is typically 20 to 30% too narrow, by our tests.", "With spin–orbit coupling a gap in r²SCAN+rVV10 is usually too narrow, so it needn't be nearer the real one than the gap without."], "values": {"filled_shells": {"K 3p": {"electrons_per_atom": 6.0, "centre_eV": -13.71, "lower_mark_eV": -13.8, "upper_mark_eV": -13.7}, "Ba 5p": {"electrons_per_atom": 6.0, "centre_eV": -12.27, "lower_mark_eV": -12.8, "upper_mark_eV": -11.0}, "Pa 6d": {"electrons_per_atom": 2.9, "centre_eV": null, "lower_mark_eV": null, "upper_mark_eV": -1.9}, "Pa 5f": {"electrons_per_atom": 1.7, "centre_eV": -1.36, "lower_mark_eV": -3.4, "upper_mark_eV": -0.8}, "S 3p": {"electrons_per_atom": 4.9, "centre_eV": -1.66, "lower_mark_eV": -3.0, "upper_mark_eV": -0.7}}, "shares_within_0.3_eV_of_the_valence_band_top_percent": {"S 3p": 94, "Ba 5d": 3, "Pa 5f": 1, "the rest": 2}, "shares_within_0.3_eV_of_the_conduction_band_bottom_percent": {"Pa 5f": 89, "Ba 5d": 5, "S 3p": 2, "Pa 6d": 2, "the rest": 2}, "shares_of_the_highest_filled_state_percent": {"S 3p": 98, "the rest": 2}, "shares_of_the_lowest_empty_state_percent": {"Pa 5f": 74, "Ba 5d": 16, "Pa 6d": 5, "S 3p": 2, "the rest": 3}}, "structure": {"cell": {"a": 5.165, "b": 7.542, "c": 14.871}, "sites": [["K", "2a", 0, 0, 0], ["Ba", "4j", 0.5, 0, 0.2882], ["Pa", "2c", 0.5, 0.5, 0], ["S", "2d", 0.5, 0, 0.5], ["S", "8l", 0, 0.2352, 0.3692]], "relaxed_in": "r²SCAN+rVV10", "starting_structure": "a calculated one from the Alexandria database"}, "ground_state": {"method": "r²SCAN+rVV10", "program": "our DFT code", "energy_above_hull_meV_per_atom": 60, "magnetic_order": "none"}, "notes_on_the_results": {"notes": ["Part of Pa 6d lies far down, among the s bands, which pull its lower mark down to −11.9 eV, and can pull its centre too, which comes out at −4.44 eV, so neither is given as a value.", "The highest energy at which K 3p holds most of the states is −13.65 eV, and the next band begins 0.30 eV above that. The highest energy at which Ba 5p holds most of the states is −12.10 eV, with no empty range between that and the next filled states."]}, "run_times": {"this_property": ["Our DFT code, r²SCAN+rVV10 single point with density of states, 2 runs (9 atoms, 5×5×5 k-mesh, 12×12×12 k-mesh for the density of states): 37 to 54 s each on 16 vCPUs (Intel Xeon).", "Of these, the runs added for the analysis of the shells (methods run: r²SCAN+rVV10) used 14 vCPU-minutes.", "Of these, the runs added for the analysis of the band edges (methods run: r²SCAN+rVV10) used 9.9 vCPU-minutes.", "A calculation may also rest on runs that weren't added for it."]}}